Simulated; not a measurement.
{"material": "amorphous In₆₈Ga₂₅Al₇ oxide", "family": "amorphous oxide semiconductors", "design": {"base": "In", "second": "Ga", "second_percent": 25, "third": "Al", "third_percent": 7, "fourth": null, "fourth_percent": 0}, "nominal_atomic_percent": {"Al": 2.8, "Ga": 10.0, "In": 27.2, "O": 60.0}, "method": "One cell of this glass, which learned potentials quenched from the melt and DFT then relaxed. One cell's values scatter about the glass's. Springs kept the hot anions from pairing. So fast a quench leaves more disorder than a real glass has, and the composition may really crystallise or unmix. VASP then calculated the cells in r²SCAN+rVV10 at one k-point, without spin. A cell counts as relaxed if no force is over 0.15 eV/Å. A learned potential proposes how the ions follow a strain or a field, and directions in which it slides are pinned. That can leave one cell's modulus a fifth too high. The moduli are Voigt's averages, an upper bound. Neighbours are counted within 1.32 times the cation's usual distance to its three nearest anions, and their means are over the cations. The mean bond length averages each kind of bond's median. The formation energy is from the elements' crystals and molecules, whose runs had their own cutoff and k-meshes, with no correction. The electrons' responses are plain r²SCAN's. ε∞ is from our DFT code, by perturbation theory on a 3×3×3 mesh, with the cells as VASP had relaxed them. The ions' part of κ is VASP's, with Born charges from a finite field at one k-point. The spectrum is VASP's, of independent electrons on a 3×3×3 mesh, with the empty bands raised by HSE06's shift. Tauc's line is fitted where α is 30,000 to 200,000 per cm, and no gap is given where it ends well below the cells' lowest transitions. The index is at 633 nm, from our DFT code's ε∞, with that spectrum's dispersion.", "check_against_measurements": {"summary": "Against measurements on dense films and bulk glasses of oxides and oxynitrides, this method's mean error, and its root-mean-square error in a change, were: density 1% low and 5% (45 cases); Young's modulus 18% low and 21% (29 cases); index 1% high and 3% (34 cases); dielectric constant κ 3% low and 37% (76 cases); Tauc gap 13% low and 23% (31 cases, and 1 with no value). Over amorphous materials of all sorts, they were 1% high and 2% for 50 bond lengths, and 1% high and 13% for 53 coordination numbers. No formation energy or thermal conductivity was compared. Those cases had ε∞ from VASP's finite field at one k-point, so the index and κ with our DFT code's ε∞ haven't been compared with measurements.", "properties": {"density": {"bar": "met", "least_change_taken_as_resolved": "12%"}, "Young's modulus": {"bar": "missed, with an error in a change of 21% (23% among films), against a bar of 11% and 64% for predicting no change", "least_change_taken_as_resolved": "26%"}, "refractive index": {"bar": "missed, with an error in a change of 4.1% among films, against a bar of 3.5% and 19% for predicting no change", "least_change_taken_as_resolved": "7%"}, "dielectric constant κ": {"bar": "missed, with an error in a change of 37% (45% among films), against a bar of 15% and 90% for predicting no change", "least_change_taken_as_resolved": "57%"}, "mean bond length": {"bar": "missed, with an error in a change of 2.7% among films, against a bar of 2% and 22% for predicting no change", "least_change_taken_as_resolved": "4%"}, "mean coordination number": {"bar": "missed, with an error in a change of 13% (15% among films), against a bar of 10% and 69% for predicting no change", "least_change_taken_as_resolved": "17%"}}}, "atoms_in_the_cell": {"Al": 3, "Ga": 10, "In": 27, "O": 60}, "density_g_per_cm3": 6.446, "youngs_modulus_gpa": 117.048, "mean_coordination": 5.55, "mean_bond_length_angstrom": 2.095, "formation_energy_ev_per_atom": -1.966, "static_dielectric_constant": 14.897, "refractive_index": 2.102, "bulk_modulus_gpa": 111.29, "shear_modulus_gpa": 44.179, "electronic_dielectric_constant": 4.21, "hse06_gap_between_levels_at_gamma_ev": 2.568, "failures": [], "structure_from_the_learned_potential": {"cubic_cell_side_angstrom": 10.802, "positions_angstrom": {"Al": [[0.836, 4.993, 6.759], [1.632, 3.388, 3.524], [5.45, 7.318, 5.126]], "Ga": [[6.957, 5.882, 9.171], [7.217, 8.678, 9.73], [4.826, 4.751, 3.01], [0.075, 9.869, 2.042], [9.527, 5.344, 3.996], [2.662, 5.805, 4.711], [3.773, 0.745, 2.797], [4.852, 8.091, 8.326], [8.603, 7.996, 2.105], [0.961, 4.817, 9.628]], "In": [[8.801, 10.25, 4.84], [10.303, 9.84, 7.854], [0.476, 7.976, 5.208], [5.145, 10.2, 5.303], [4.416, 6.468, 0.196], [6.305, 9.862, 2.107], [6.734, 4.37, 5.906], [8.872, 3.421, 8.522], [3.809, 2.768, 5.678], [3.895, 4.433, 8.651], [1.338, 0.432, 5.063], [2.435, 2.488, 0.202], [10.094, 2.235, 2.248], [10.179, 7.376, 10.223], [0.691, 2.047, 8.166], [3.27, 8.622, 2.891], [8.44, 7.065, 6.836], [1.94, 7.709, 8.042], [9.467, 2.446, 5.432], [6.905, 2.265, 3.028], [6.912, 0.912, 7.63], [8.456, 0.663, 10.542], [5.687, 2.294, 0.081], [7.433, 5.075, 1.38], [2.62, 9.566, 10.738], [3.509, 0.708, 8.266], [1.44, 5.971, 1.867]], "O": [[5.84, 3.627, 1.711], [5.543, 0.616, 3.547], [3.634, 6.674, 8.746], [0.337, 6.13, 8.347], [6.939, 6.479, 5.496], [2.21, 1.481, 6.751], [1.265, 9.253, 6.731], [1.221, 2.827, 1.792], [10.34, 8.183, 1.485], [5.559, 6.137, 1.939], [10.266, 0.57, 6.19], [8.554, 6.281, 2.72], [0.349, 2.183, 4.137], [7.777, 2.582, 6.791], [0.231, 5.745, 0.268], [7.401, 2.337, 9.56], [6.904, 0.919, 1.182], [5.566, 4.983, 9.911], [4.244, 2.384, 9.37], [10.628, 3.309, 9.69], [8.166, 6.14, 10.526], [4.455, 5.989, 4.579], [5.439, 8.112, 10.162], [7.927, 5.142, 7.773], [4.306, 9.865, 1.544], [1.956, 4.163, 5.289], [7.689, 8.871, 0.729], [2.796, 7.476, 1.051], [8.584, 1.313, 3.835], [2.923, 4.729, 2.898], [1.838, 10.134, 1.761], [3.111, 10.299, 4.269], [5.236, 8.551, 3.855], [3.978, 1.673, 1.229], [0.045, 9.762, 3.933], [6.974, 10.468, 9.288], [0.3, 4.79, 3.234], [1.893, 0.946, 9.651], [1.901, 4.083, 8.03], [1.843, 7.239, 3.694], [8.997, 8.428, 8.902], [0.921, 8.769, 9.577], [8.376, 4.045, 4.552], [9.922, 0.411, 1.229], [9.473, 8.689, 6.165], [7.927, 9.17, 3.309], [8.441, 3.281, 1.739], [10.434, 3.574, 6.941], [4.869, 4.087, 6.875], [9.722, 0.811, 8.802], [4.906, 1.019, 6.724], [4.774, 8.338, 6.459], [6.729, 7.469, 8.192], [7.121, 10.326, 6.085], [3.565, 9.491, 8.81], [5.551, 3.499, 4.3], [2.938, 2.078, 3.908], [1.866, 6.502, 6.275], [2.681, 4.59, 10.544], [10.144, 6.118, 5.6]]}}, "structure_relaxed_by_dft": {"cubic_cell_side_angstrom": 10.762, "positions_angstrom": {"Al": [[0.819, 4.984, 6.726], [1.628, 3.375, 3.509], [5.465, 7.294, 5.094]], "Ga": [[6.918, 5.85, 9.141], [7.196, 8.631, 9.688], [4.81, 4.734, 3.003], [0.091, 9.853, 2.042], [9.488, 5.327, 3.985], [2.661, 5.786, 4.697], [3.733, 0.733, 2.762], [4.851, 8.051, 8.293], [8.599, 7.98, 2.088], [0.944, 4.798, 9.593]], "In": [[8.777, 10.211, 4.834], [10.278, 9.803, 7.844], [0.496, 7.954, 5.194], [5.123, 10.164, 5.275], [4.37, 6.426, 0.202], [6.285, 9.827, 2.101], [6.709, 4.357, 5.892], [8.83, 3.385, 8.508], [3.805, 2.757, 5.658], [3.872, 4.414, 8.623], [1.344, 0.433, 5.044], [2.392, 2.471, 0.176], [10.047, 2.249, 2.22], [10.141, 7.347, 10.182], [0.669, 2.016, 8.11], [3.277, 8.572, 2.871], [8.446, 7.023, 6.834], [1.955, 7.703, 8.016], [9.43, 2.443, 5.406], [6.871, 2.252, 3.022], [6.882, 0.91, 7.602], [8.39, 0.619, 10.517], [5.649, 2.307, 0.072], [7.393, 5.07, 1.373], [2.602, 9.572, 10.7], [3.496, 0.685, 8.222], [1.419, 5.954, 1.852]], "O": [[5.801, 3.618, 1.717], [5.51, 0.617, 3.53], [3.628, 6.633, 8.717], [0.315, 6.126, 8.319], [6.953, 6.457, 5.472], [2.212, 1.486, 6.722], [1.291, 9.251, 6.705], [1.215, 2.821, 1.779], [10.354, 8.144, 1.488], [5.532, 6.142, 1.938], [10.25, 0.594, 6.206], [8.523, 6.267, 2.709], [0.347, 2.169, 4.116], [7.745, 2.574, 6.76], [0.188, 5.7, 0.278], [7.346, 2.314, 9.522], [6.858, 0.921, 1.182], [5.55, 4.924, 9.901], [4.193, 2.37, 9.32], [10.598, 3.265, 9.666], [8.125, 6.164, 10.496], [4.462, 5.961, 4.574], [5.439, 8.042, 10.149], [7.914, 5.114, 7.757], [4.295, 9.824, 1.51], [1.947, 4.144, 5.28], [7.727, 8.908, 0.705], [2.757, 7.465, 1.033], [8.553, 1.3, 3.816], [2.904, 4.718, 2.892], [1.856, 10.164, 1.779], [3.102, 10.236, 4.26], [5.237, 8.514, 3.817], [3.946, 1.667, 1.194], [0.04, 9.732, 3.931], [6.897, 10.413, 9.241], [0.296, 4.762, 3.218], [1.874, 0.889, 9.611], [1.882, 4.071, 8.004], [1.833, 7.216, 3.675], [8.963, 8.392, 8.851], [0.911, 8.751, 9.547], [8.322, 4.024, 4.51], [9.89, 0.419, 1.211], [9.46, 8.653, 6.147], [7.905, 9.135, 3.303], [8.395, 3.276, 1.699], [10.383, 3.57, 6.92], [4.864, 4.074, 6.868], [9.648, 0.8, 8.786], [4.893, 1.017, 6.692], [4.757, 8.302, 6.42], [6.701, 7.426, 8.138], [7.096, 10.278, 6.065], [3.56, 9.434, 8.772], [5.518, 3.469, 4.305], [2.919, 2.062, 3.893], [1.868, 6.492, 6.264], [2.669, 4.597, 10.525], [10.13, 6.073, 5.599]]}}, "run_times": ["r²SCAN response to a field in our DFT code, 4 runs (100 atoms): 27 to 29 s each on one H100."]}